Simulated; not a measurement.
{"formula": "HfZr2", "space_group": "P6/mmm", "property": "relaxed structure and formation energy", "method": {"name": "r²SCAN", "program": "dft", "known_error": "On alloys and other crystals with few anions or none in our tests, it missed measured formation enthalpies by 0.05 eV per atom and volumes by 1.5% on average. Its competing phases and elements may have used any of our builds. Put on one zero, their energies agreed within 0.13 meV per atom in nine of ten, but about one magnetic run in fifty ended in another state."}, "notes": ["A learned potential took the relaxation's first steps, and DFT finished it. No distortion of lower symmetry was looked for, except any that an order of spins or orbitals brings, so the crystal may be unstable against one.", "The values with spin–orbit coupling rest on a further run, with no atom moved. All the others leave it out.", "The hull is built from a list of measured and predicted phases of these elements, in the same method. Most of those were relaxed by a learned potential and then loosely by DFT, which in a few left the potential's cell as it was.", "In our tests the cohesive energies of 22 transition metals missed by 0.4 eV per atom on average, and a compound carries its elements' errors in proportion.", "The states at the Fermi level are averaged over about 0.1 eV.", "The formation energy is relative to hcp Hf and ω-Zr (lower in r²SCAN than its usual form).", "Our list of phases has no other structure of this formula, so none was compared."], "structure": {"cell": {"a": 5.009, "c": 3.127}, "sites": [["Hf", "1a", 0, 0, 0], ["Zr", "2d", "1/3", "2/3", 0.5]], "relaxed_in": "r²SCAN", "before_relaxation": {"source": "a calculated one, made by putting other elements into a structure from the Materials Project or the Crystallography Open Database and relaxing it with the learned potential PET-OMat", "space_group": "P6/mmm", "cell": {"a": 5.031, "c": 3.118}, "sites": [["Hf", "1a", 0, 0, 0], ["Zr", "2d", "1/3", "2/3", 0.5]]}}, "values": {"formation_energy_eV_per_atom": -0.03, "energy_above_hull_meV_per_atom": 0, "cohesive_energy_eV_per_atom": 5.94, "band_gap_eV": 0.0, "states_at_fermi_level_per_eV_per_atom": 0.67, "unenhanced_sommerfeld_coefficient_mJ_per_K2_per_mol_of_atoms": 1.58, "density_g_per_cm3": 8.82, "volume_Å3_per_atom": 22.64, "magnetic_order": "none", "formation_energy_with_spin_orbit_eV_per_atom": -0.032, "band_gap_with_spin_orbit_eV": 0.0, "states_at_fermi_level_with_spin_orbit_per_eV_per_atom": 0.67, "dimensions_of_bonding": 3, "is_polar": false, "nearest_neighbours_Å": {"Zr–Zr": 2.89, "Hf–Hf": 3.13}, "neighbours": {"Hf": "2 Hf at 3.13 Å and 12 Zr at 3.29 Å", "Zr": "5 Zr (3 at 2.89 and 2 at 3.13 Å) and 6 Hf at 3.29 Å"}, "lowest_mixture_of_other_formulas": [{"formula": "HfZr5", "space_group": "Pmmm", "share_of_atoms": 0.8, "formation_energy_eV_per_atom": -0.015, "structure_is_from": "our own calculations"}, {"formula": "Hf", "share_of_atoms": 0.2}], "energy_above_that_mixture_meV_per_atom": -18}, "measured": ["Measured on HfZr2 (phase not stated): band gap 0 eV (a metal, no gap)."], "notes_on_the_results": {"notes": ["The relaxed crystal is itself among the listed phases, one from OQMD.", "No lower state came from starting with parallel spins."]}, "run_times": {"relaxation_and_ground_state": ["The learned potential PET-MAD, first guess at the structure, which DFT may not use (3 atoms): 10 s on 4 vCPUs (Intel Xeon).", "r²SCAN single point, 4 runs (3 atoms): from 4 s (539 k-points, light settings) to 7 s (539 k-points, spin-polarised, light settings) on 4 vCPUs (AMD EPYC), summing to 22 s.", "r²SCAN relaxation (3 atoms, 768 k-points, 4 steps): 8 s on 4 vCPUs (AMD EPYC).", "r²SCAN relaxation (3 atoms, 3,549 k-points, 4 steps): 7 s on 16 vCPUs (AMD EPYC).", "r²SCAN single point with band energies (3 atoms, 832 k-points, bands at 255 k-points): 8 s on 4 vCPUs (AMD EPYC).", "r²SCAN single point with density of states (3 atoms, 2,592 k-points): 10 s on 4 vCPUs (AMD EPYC).", "r²SCAN+SOC single point with density of states (3 atoms, 2,592 k-points): 14 s on 16 vCPUs (AMD EPYC).", "Together these used 9.5 vCPU-minutes."]}}